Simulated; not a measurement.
{"formula": "CdSnAsP", "space_group": "I2_12_12_1", "property": "surface energy and band edges", "of": {"face": "(0 1 1)", "termination": "half a plane of As, with Cd at 0.62 Å beneath it as cut"}, "method": {"name": "r²SCAN+rVV10 on a slab", "program": "dft"}, "notes": ["The cut leaves half of one plane on each side, and a face that ends in a whole plane can have very different values.", "The cut breaks 5.1 Cd–P (2.57 Å), 2.5 Cd–As (2.64 Å) and 2.5 Sn–As (2.60 Å) bonds per nm², for the two new faces together.", "The slab is bare and stoichiometric. A learned potential (PET-OMat) chose its cut and starting positions, from which r²SCAN+rVV10 relaxed it.", "The values leave out spin–orbit coupling."], "caution": "Some of these results are doubtful; see the notes after them.", "structure": {"cell": {"a": 5.967, "b": 6.04, "c": 11.78}, "sites": [["Cd", "4c", 0, 0.25, 0.1157], ["Sn", "4c", 0, 0.25, 0.6237], ["As", "4a", 0.2479, 0, 0.25], ["P", "4b", 0.25, 0.5122, 0]], "relaxed_in": "r²SCAN+rVV10", "starting_structure": "a calculated one, made by putting other elements into a structure from the Materials Project or the Crystallography Open Database and relaxing it with the learned potential PET-OMat", "slab": {"atoms": 48, "thickness_A": 16.1, "surface_cell": {"a": 5.97, "b": 13.24, "gamma": 90.0}}}, "values": {"surface_energy_J_per_m2": null, "ionisation_energy_eV": null, "electron_affinity_eV": null}, "ground_state": {"method": "r²SCAN+rVV10", "program": "dft", "energy_above_hull_meV_per_atom": 4, "magnetic_order": "none"}, "notes_on_the_results": {"notes": ["More than 3.5 Å below the face, neighbouring atoms move 0.5 Å against each other as the slab relaxes, so it may no longer be a piece of this crystal. So its figures are unreliable, and none is given as a value.", "The remaining notes are on the crystal's structure and ground state.", "In r²SCAN+rVV10, a gap as narrow as this crystal's is often half the real one, or less."], "on_the_method": {"known_error": "None applies, since it gives no value."}}, "run_times": {"this_property": ["The learned potential PET-OMat, first guess at the structure, which DFT may not use (8 atoms): 7 s on 4 vCPUs (Intel Xeon).", "The learned potential PET-OMat, screening and relaxations of candidate slabs, 3 runs (at most 128 atoms): from 29 s (1 face) to 3.8 min (14 faces) on 16 vCPUs (AMD EPYC), summing to 5.4 min.", "r²SCAN+rVV10 single point, 17 runs: from 19 s (16 atoms, 105 k-points) to 4.5 min (64 atoms, 40 k-points, cell with vacuum) on 16 vCPUs (AMD EPYC), summing to 24 min.", "r²SCAN+rVV10 single point, 7 runs: from 24 s (8 atoms, 140 k-points) to 7.2 min (48 atoms, 15 k-points, cell with vacuum) on 4 vCPUs, summing to 15 min.", "r²SCAN+rVV10 relaxation in a fixed cell (24 atoms, 16 k-points, cell with vacuum, 5 steps): 6 s on one H100 GPU.", "r²SCAN+rVV10 relaxation in a fixed cell, 6 runs (cell with vacuum): from 71 s (48 atoms, 8 k-points, 7 steps) to 3.3 min (64 atoms, 8 k-points, 9 steps) on 16 vCPUs (AMD EPYC), summing to 11 min.", "r²SCAN+rVV10 single point with band energies, 3 runs (cell with vacuum): from 90 s (40 atoms, 16 k-points, bands at 20 k-points) to 3.1 min (64 atoms, 12 k-points, bands at 17 k-points) on 16 vCPUs (AMD EPYC), summing to 7.5 min.", "r²SCAN+rVV10 single point with band energies, 2 runs (8 atoms, bands at 1 k-point): 10 s (75 k-points) and 13 s (5×5×5 k-mesh) on 4 vCPUs (AMD EPYC).", "HSE06 single point (8 atoms, 75 k-points): 12 s on 16 vCPUs (AMD EPYC).", "HSE06 single point, 2 runs (cell with vacuum): 8.1 min (24 atoms, 9 k-points) and 77 min (48 atoms, 6 k-points) on 16 vCPUs (AMD EPYC).", "HSE06 single point (48 atoms, 6 k-points, cell with vacuum): 30 min on 32 vCPUs (AMD EPYC).", "Together these used 52 vCPU-hours and 6 s of an H100.", "These runs were for 5 cuts of its faces together."]}}